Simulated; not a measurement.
{"material": "amorphous SiO₂/largely crystalline HfO₂ with an oxide layer of Pr, at 10.9×10¹⁴ cations/cm²", "family": "thinner and thicker dipole layers between amorphous silica and largely crystalline hafnia", "design": {"dopant": "Pr", "codopant": null, "share": 50, "cations": 12}, "added_cations_1e14_per_cm2": {"Pr": 10.88}, "method": "Learned potentials made this structure. NEP89 quenched the two films, and PET-MAD relaxed them, and then, with every mass set to 25 u, melted the middle of the stack at 5000 K, held it at 3200 K for 4.5 ps, cooled it to 1400 K in 9 ps and then to 100 K, and relaxed it. r²SCAN in our DFT code at 500 eV (PAW, Γ point, dipole correction) then relaxed it for up to 12 steps, towards 0.12 eV/Å. Atoms tagged 0 stayed where the potentials put them, and those tagged 2 moved as one body. The undoped stacks' and crystalline oxides' values were calculated beforehand in our DFT code, with the same PAW files. A threshold shift is the vacuum step of a blank, which is the same stack with a layer of HfO₂, less this stack's. The learned potential is poor for open 4f shells, so it melted La in place of Pr, and only the DFT relaxation tells the two apart. There Pr is trivalent, with its 4f electrons held in the core, so their levels are left out of the gap. The blank's layer has as many cations as this one. What HSE06 adds to the blank is taken from a blank with eight. No cell was tested for whether bonds still join the silica to the hafnia.", "check_against_measurements": "At this dose the method failed its check. With La, Al and Y, mean shifts from the blank were 0.37 V off, where predicting no shift gives 0.29, though the three came out in the measured order. From the stack with no layer, which wasn't the check's zero, they were 0.20 V off. The measured values were interpolated or scaled from other doses, and the other elements and quantities are unchecked at this one. No measured shift was compared for Pr.", "limits": "There is no silicon channel, gate metal or fixed charge, and the layer was put at the interface by hand. The potentials have no explicit long-range electrostatics. PET-MAD's energies favour large dipoles more than r²SCAN's do, so it probably exaggerates differences between layers. The slab's free faces can set its gap. The melt's height is fixed by an assumed volume for each oxide, which the added thickness mostly repeats.", "note": "This is one small glass. Its step scatters from glass to glass by 0.6 to 1.2 V, depending on the layer, so only the mean of many is a prediction. A state's shares are as our DFT code divides it among the atoms, and another division would give other shares.", "caution": "Some of these results are doubtful; see the notes after them.", "zero_of_the_shifts": "The blank only adds HfO₂ to HfO₂, which should shift nothing, yet its vacuum step lies 0.41 ± 0.05 V from that of the stack with no layer, for an unknown cause. So the zero of these shifts is unsure by about that much, and those from the blank were mostly more negative than the measured ones.", "threshold_shift_of_all_cells_V": {"mean": -0.858, "standard_error": 0.08, "cells": 127, "mean_from_the_stack_with_no_layer": -0.445}, "r2SCAN": {"vacuum_step_hafnia_less_silica_eV": -1.403, "slab_gap_eV": 3.516, "highest_filled_state_shares": {"O": 0.94, "Si": 0.0, "Hf": 0.0, "Pr": 0.05}, "lowest_empty_state_shares": {"O": 0.39, "Si": 0.0, "Hf": 0.61, "Pr": 0.0}, "threshold_shift_V": -0.58, "largest_force_left_eV_per_angstrom": 0.48, "dopants": {"Pr": {"effective_coordination_number": 5.61, "oxygen_bond_angstrom": 2.416, "share_of_its_oxygens_on_Si": 0.46, "share_of_its_oxygens_on_Hf": 0.43}}, "Si_O_Si_bridges": 41, "oxygens_on_one_Si": 14, "O_O_bonds": 0}, "structure_from_the_learned_potentials": {"cell_angstrom": [10.5, 10.5, 31.0], "elements": "O O O O Si O Si O O O O O Si O O Si Si Si O Si Si O O O Si O Si O O Si O O O Si O O O O O Si Si O O Si O O O O O Si Si O O O O O O Si Si O Si O O O Si Si O O Si O O Si O O Hf Hf O O O O O O O O O Hf Hf O Hf O Hf Hf Hf Hf O O Hf O Hf O O O O O O O O Hf Hf O Hf Hf Hf O O O Hf O O O O O O Hf O Hf O O O O O O Hf Hf O O O Hf O O O O Hf Hf O Pr O O O Pr O O Pr Pr Pr Pr O O Pr Pr O Pr O O O O O O Pr O Pr O Pr O", "tags": "101100001101111010111001000011101101111100010001011101000000111001010010112112121122211212111222212212111212222211222221211211111212212111122212111111111111111111111111111111", "positions_angstrom": [[3.215, 7.924, 10.4], [8.443, 6.073, 7.849], [7.154, 6.867, 12.211], [5.52, 0.086, 12.254], [9.724, 2.888, 8.331], [2.887, 0.908, 8.035], [4.263, 3.494, 7.003], [10.034, 6.24, 5.839], [0.856, 9.083, 10.128], [7.941, 9.125, 13.382], [4.219, 4.968, 6.336], [9.881, 6.358, 10.364], [3.41, 1.859, 9.308], [4.478, 5.682, 10.654], [7.202, 10.269, 16.676], [7.697, 0.242, 5.86], [2.081, 3.22, 11.833], [8.454, 5.959, 6.216], [7.053, 1.649, 10.944], [0.824, 5.85, 10.94], [4.535, 5.129, 12.199], [3.634, 6.554, 8.198], [2.22, 6.694, 6.033], [9.148, 2.863, 11.86], [1.938, 1.7, 6.949], [7.77, 4.581, 5.626], [6.352, 8.117, 6.12], [4.83, 7.526, 5.976], [7.726, 5.054, 10.328], [5.93, 0.469, 10.74], [6.052, 4.425, 12.33], [3.028, 2.708, 6.247], [8.909, 8.818, 9.042], [8.921, 5.509, 9.319], [8.655, 2.882, 7.143], [9.255, 1.81, 9.447], [4.281, 6.233, 13.316], [3.535, 3.831, 12.284], [2.335, 2.343, 10.466], [8.717, 1.645, 10.967], [7.491, 9.409, 8.503], [9.236, 10.458, 5.417], [0.541, 7.594, 7.934], [8.984, 10.355, 13.242], [6.641, 9.567, 5.388], [3.904, 3.24, 8.595], [10.012, 4.357, 8.965], [6.609, 9.822, 9.813], [6.643, 8.289, 7.703], [3.388, 6.456, 9.751], [7.429, 5.306, 11.952], [2.425, 9.488, 12.28], [7.672, 0.173, 7.494], [4.055, 8.731, 17.952], [0.144, 10.117, 7.702], [0.609, 8.67, 5.533], [5.844, 3.1, 6.832], [0.024, 8.908, 8.782], [0.727, 7.261, 6.334], [7.322, 1.73, 5.308], [8.027, 1.182, 16.83], [0.965, 4.47, 11.788], [1.958, 5.697, 9.826], [1.306, 0.767, 5.776], [0.179, 10.134, 6.071], [1.918, 8.485, 11.211], [0.671, 2.4, 7.749], [8.564, 5.0, 13.098], [3.73, 6.478, 6.6], [7.495, 7.1, 5.574], [4.629, 1.079, 9.994], [7.357, 3.101, 6.214], [5.236, 0.249, 19.891], [2.327, 1.944, 21.863], [7.468, 7.142, 25.264], [1.103, 3.573, 21.486], [0.137, 8.925, 21.891], [8.616, 1.892, 25.692], [5.066, 5.422, 22.014], [8.942, 3.644, 23.879], [10.415, 0.384, 19.898], [10.488, 7.0, 20.002], [3.365, 5.389, 25.689], [0.968, 3.64, 23.686], [0.929, 8.892, 25.644], [1.118, 0.326, 21.552], [8.904, 1.879, 20.199], [8.617, 8.89, 25.692], [6.339, 3.75, 21.529], [6.216, 3.644, 23.679], [4.116, 8.924, 19.92], [3.743, 1.843, 20.243], [1.164, 6.937, 21.601], [7.468, 3.642, 25.265], [3.371, 8.896, 25.688], [6.175, 8.894, 25.633], [4.807, 8.894, 24.158], [4.979, 3.555, 20.024], [10.059, 8.893, 24.17], [3.37, 1.893, 25.688], [10.127, 3.567, 19.998], [3.687, 3.642, 23.871], [9.614, 1.264, 16.456], [0.202, 4.395, 15.788], [2.232, 3.165, 19.736], [3.692, 7.143, 23.879], [1.973, 0.734, 16.294], [4.807, 1.894, 24.158], [7.471, 0.141, 25.265], [0.926, 1.894, 25.646], [10.059, 1.893, 24.171], [2.221, 3.641, 25.269], [6.348, 0.286, 21.581], [5.275, 7.207, 19.88], [8.94, 7.146, 23.874], [6.171, 5.393, 25.636], [2.221, 7.142, 25.269], [6.218, 7.141, 23.677], [0.97, 7.145, 23.685], [9.363, 8.88, 18.122], [3.691, 0.145, 23.872], [10.247, 5.336, 21.999], [1.752, 5.137, 17.892], [2.226, 0.142, 25.27], [2.684, 7.699, 20.581], [6.318, 7.004, 21.554], [8.954, 5.739, 18.14], [10.25, 1.87, 22.014], [5.015, 1.883, 22.0], [0.923, 5.397, 25.637], [6.079, 7.507, 15.481], [8.613, 5.395, 25.688], [4.804, 5.392, 24.16], [0.15, 5.982, 16.955], [6.175, 1.895, 25.632], [5.327, 8.926, 21.923], [7.515, 2.027, 21.642], [8.99, 5.426, 20.208], [7.587, 3.866, 19.821], [8.944, 0.142, 23.879], [0.969, 0.141, 23.689], [6.218, 0.142, 23.679], [9.414, 8.872, 20.063], [10.055, 5.396, 24.164], [8.039, 10.218, 20.721], [0.256, 9.594, 16.395], [2.702, 10.452, 20.32], [7.581, 5.39, 21.748], [8.372, 1.19, 13.916], [5.611, 8.336, 13.357], [7.958, 1.642, 18.43], [2.239, 5.232, 21.513], [9.292, 7.278, 13.52], [9.883, 3.111, 13.983], [2.614, 0.403, 13.983], [7.453, 7.701, 17.201], [10.352, 9.806, 13.957], [3.9, 9.158, 14.999], [6.237, 2.117, 13.643], [3.521, 5.465, 19.525], [3.92, 2.015, 18.104], [6.174, 3.587, 17.914], [9.206, 0.224, 11.638], [4.93, 5.415, 17.53], [1.402, 7.486, 16.373], [4.528, 1.513, 14.783], [9.274, 7.238, 15.76], [1.492, 2.336, 13.033], [3.761, 7.068, 16.108], [7.104, 2.353, 16.067], [4.658, 0.209, 16.768], [7.967, 7.45, 20.361], [1.527, 2.743, 17.533], [1.152, 7.147, 11.913]]}, "structure_after_r2SCAN": {"cell_angstrom": [10.5, 10.5, 31.0], "elements": "O O O O Si O Si O O O O O Si O O Si Si Si O Si Si O O O Si O Si O O Si O O O Si O O O O O Si Si O O Si O O O O O Si Si O O O O O O Si Si O Si O O O Si Si O O Si O O Si O O Hf Hf O O O O O O O O O Hf Hf O Hf O Hf Hf Hf Hf O O Hf O Hf O O O O O O O O Hf Hf O Hf Hf Hf O O O Hf O O O O O O Hf O Hf O O O O O O Hf Hf O O O Hf O O O O Hf Hf O Pr O O O Pr O O Pr Pr Pr Pr O O Pr Pr O Pr O O O O O O Pr O Pr O Pr O", "tags": "101100001101111010111001000011101101111100010001011101000000111001010010112112121122211212111222212212111212222211222221211211111212212111122212111111111111111111111111111111", "positions_angstrom": [[3.206, 7.945, 10.394], [8.443, 6.073, 7.849], [7.155, 6.85, 11.968], [5.453, 0.228, 12.208], [9.724, 2.888, 8.331], [2.887, 0.908, 8.035], [4.263, 3.494, 7.003], [10.034, 6.24, 5.839], [0.848, 9.082, 10.124], [7.904, 9.171, 12.982], [4.219, 4.968, 6.336], [9.845, 6.355, 10.364], [3.39, 1.87, 9.297], [4.471, 5.705, 10.635], [7.367, 10.768, 16.131], [7.697, 0.242, 5.86], [2.042, 3.253, 11.811], [8.454, 5.959, 6.216], [7.073, 1.664, 10.877], [0.81, 5.86, 10.902], [4.527, 5.145, 12.172], [3.634, 6.554, 8.198], [2.22, 6.694, 6.033], [9.123, 2.895, 11.779], [1.938, 1.7, 6.949], [7.77, 4.581, 5.626], [6.352, 8.117, 6.12], [4.83, 7.526, 5.976], [7.699, 4.964, 10.241], [5.928, 0.516, 10.686], [6.036, 4.422, 12.256], [3.028, 2.708, 6.247], [8.905, 8.807, 9.028], [8.905, 5.489, 9.305], [8.655, 2.882, 7.143], [9.242, 1.786, 9.37], [4.332, 6.256, 13.296], [3.493, 3.877, 12.252], [2.328, 2.348, 10.46], [8.748, 1.669, 10.889], [7.491, 9.409, 8.503], [9.236, 10.458, 5.417], [0.541, 7.594, 7.934], [9.05, 10.304, 12.98], [6.641, 9.567, 5.388], [3.904, 3.24, 8.595], [10.012, 4.357, 8.965], [6.59, 9.82, 9.809], [6.643, 8.289, 7.703], [3.376, 6.479, 9.746], [7.422, 5.282, 11.852], [2.403, 9.53, 12.265], [7.672, 0.173, 7.494], [4.262, 8.758, 17.542], [0.144, 10.117, 7.702], [0.609, 8.67, 5.533], [5.844, 3.1, 6.832], [0.024, 8.908, 8.782], [0.727, 7.261, 6.334], [7.322, 1.73, 5.308], [8.416, 1.492, 16.296], [0.926, 4.48, 11.743], [1.947, 5.715, 9.798], [1.306, 0.767, 5.776], [0.179, 10.134, 6.071], [1.912, 8.512, 11.216], [0.671, 2.4, 7.749], [8.525, 5.003, 13.015], [3.73, 6.478, 6.6], [7.495, 7.1, 5.574], [4.633, 1.102, 9.935], [7.357, 3.101, 6.214], [5.57, 0.378, 19.327], [2.656, 2.087, 21.325], [7.821, 7.294, 24.712], [1.448, 3.708, 20.924], [0.47, 9.059, 21.348], [8.968, 2.045, 25.14], [5.405, 5.601, 21.457], [9.295, 3.796, 23.327], [10.746, 0.486, 19.342], [10.862, 7.153, 19.413], [3.718, 5.541, 25.137], [1.321, 3.792, 23.134], [1.282, 9.044, 25.092], [1.443, 0.451, 21.004], [9.271, 1.989, 19.667], [8.97, 9.043, 25.14], [6.669, 3.903, 20.981], [6.569, 3.797, 23.127], [4.448, 9.056, 19.455], [4.061, 1.988, 19.712], [1.493, 7.078, 21.046], [7.821, 3.795, 24.713], [3.724, 9.048, 25.136], [6.528, 9.046, 25.081], [5.16, 9.047, 23.606], [5.254, 3.706, 19.543], [10.412, 9.045, 23.618], [3.723, 2.045, 25.136], [10.421, 3.704, 19.505], [4.04, 3.795, 23.319], [10.015, 1.47, 15.961], [0.7, 4.391, 15.528], [2.522, 3.266, 19.164], [4.044, 7.295, 23.327], [2.31, 0.808, 15.825], [5.16, 2.047, 23.606], [7.824, 0.293, 24.713], [1.279, 2.046, 25.094], [10.412, 2.046, 23.619], [2.574, 3.793, 24.717], [6.687, 0.433, 21.024], [5.681, 7.387, 19.347], [9.293, 7.298, 23.322], [6.524, 5.546, 25.084], [2.574, 7.295, 24.717], [6.57, 7.293, 23.125], [1.323, 7.298, 23.133], [9.523, 8.997, 17.548], [4.044, 0.298, 23.32], [10.589, 5.498, 21.466], [2.442, 5.442, 17.276], [2.578, 0.294, 24.718], [3.077, 7.81, 20.149], [6.694, 7.154, 21.026], [9.369, 5.783, 17.7], [10.587, 1.994, 21.469], [5.348, 2.013, 21.458], [1.276, 5.549, 25.085], [6.345, 7.745, 15.151], [8.966, 5.548, 25.136], [5.157, 5.544, 23.608], [0.573, 6.086, 16.539], [6.528, 2.048, 25.08], [5.675, 9.075, 21.402], [7.841, 2.174, 21.064], [9.315, 5.531, 19.718], [7.836, 4.088, 19.28], [9.296, 0.295, 23.327], [1.322, 0.294, 23.137], [6.571, 0.294, 23.127], [9.735, 8.999, 19.467], [10.408, 5.548, 23.612], [8.368, 10.331, 20.188], [0.567, 9.702, 15.882], [3.034, 10.579, 19.812], [7.927, 5.53, 21.28], [8.579, 1.128, 13.732], [5.704, 8.405, 13.057], [8.339, 1.882, 17.907], [2.556, 5.361, 20.94], [9.274, 7.32, 13.192], [9.894, 3.165, 13.968], [3.166, 0.676, 13.632], [7.727, 7.372, 16.909], [10.325, 9.554, 13.655], [4.177, 9.328, 14.658], [6.593, 2.27, 13.422], [3.968, 5.657, 19.068], [4.344, 2.181, 17.602], [6.4, 3.598, 17.406], [9.296, 0.236, 11.416], [5.579, 5.668, 17.107], [1.657, 7.648, 15.889], [4.883, 1.862, 14.691], [9.52, 7.022, 15.388], [1.489, 2.35, 13.009], [4.019, 7.119, 15.755], [7.796, 2.866, 15.518], [5.032, 0.198, 16.407], [8.318, 7.548, 19.786], [2.045, 2.89, 16.9], [1.139, 7.152, 11.883]]}, "notes_on_the_results": {"known_limit": "Where our DFT code holds a lanthanide's 4f shell in the core, it uses pslibrary's PAW files with an added f projector. That projector was set by agreement with VASP, so a repeat in VASP isn't wholly independent. "}, "run_times": ["melt and quench of 2 cells with the learned potential PET-MAD, 64 runs (174 atoms): 2,315 to 6,805 s each on 4 vCPUs (AMD EPYC, Intel Xeon).", "r²SCAN relaxation in our DFT code, 128 runs (174 atoms): 188 to 1,014 s each on 16 vCPUs (AMD EPYC, Intel Xeon).", "HSE06 single point in our DFT code, 4 runs (174 atoms): 614 to 946 s each on 16 vCPUs (AMD EPYC, Intel Xeon)."]}